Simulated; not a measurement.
{"formula": "Au4Zn4Sn", "space_group": "I4/m", "property": "Mössbauer parameters", "of": {"nucleus": "119Sn"}, "method": {"name": "r²SCAN", "program": "dft", "known_error": "In our tests its isomer shifts missed 27 measured ones by 0.12 mm/s on average, and its splittings were typically a quarter off, and too large for tin(II)."}, "notes": ["The parameters are for atoms at rest. Velocities are for the γ ray of 23.87 keV. The splitting has the sign of eQVzz, for the excited level's tabulated quadrupole moment Q of −132 mb (Stone, IAEA, INDC(NDS)-0833, 2021).", "The isomer shift is against CaSnO₃ or SnO₂, from the density at the nucleus by a straight line that is fitted to the measured shifts of 27 sites. How well it ranks similar crystals hasn't been tested.", "Spin–orbit coupling is left out, which can move the gradients at and beside Au and Sn. In our tests it moved some heavy elements' by next to nothing, and Bi's in Bi₂Se₃ by over half."], "structure": {"cell": {"a": 8.241, "c": 4.645}, "sites": [["Au", "8h", 0.2715, 0.3822, 0], ["Zn", "8h", 0.0681, 0.64, 0], ["Sn", "2a", 0, 0, 0]], "relaxed_in": "r²SCAN", "starting_structure": "a calculated one from the Alexandria database"}, "values": {"sites": {"Sn": {"isomer_shift_mm_per_s": 2.89, "quadrupole_splitting_mm_per_s": 0.03, "Vzz_1e21_V_per_m2": -0.37, "asymmetry": 0, "Vzz_axis": "along c"}}}, "ground_state": {"method": "r²SCAN", "program": "dft", "energy_above_hull_meV_per_atom": 124, "magnetic_order": "none"}, "notes_on_the_results": {"notes": ["By Löwdin's projections, Sn's valence shell holds 1.88 s and 3.08 p electrons, of which the p orbital along the axis of Vzz holds 1.02 electrons, and the two across it 1.03 each on average. These counts move charge from anions to cations, so they compare only between sites with like neighbours, and to about 0.03 electron. In our tests an imbalance of under 0.2 electron followed the gradient poorly. In a few test crystals an s electron was worth about +3.6 mm/s of shift, and a p electron −0.4."]}, "run_times": {"this_property": ["r²SCAN single point with electric field gradients, 2 runs (9 atoms): 12 s (1,215 k-points) and 71 s (2,592 k-points) on 16 vCPUs (Intel Xeon).", "r²SCAN single point (9 atoms, 648 k-points): 44 s on 4 vCPUs (Intel Xeon).", "Together these used 25 vCPU-minutes."]}}